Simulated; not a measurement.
{"formula": "Ra2CaOsO6", "space_group": "Fm-3m", "property": "relaxed structure and formation energy", "method": {"name": "r²SCAN", "program": "dft", "known_error": "On oxides and halides in our tests, it missed measured formation enthalpies by 0.07 eV per atom and volumes by 1% on average."}, "notes": ["A learned potential took the relaxation's first steps, and DFT finished it. No distortion of lower symmetry was looked for, except any that an order of spins or orbitals brings, so the crystal may be unstable against one.", "The values with spin–orbit coupling rest on a further run, with no atom moved and the spins started along c. All the others leave it out.", "The hull is built from a list of measured and predicted phases of these elements, in the same method. Most of those were relaxed by a learned potential and then loosely by DFT, which in a few left the potential's cell as it was.", "In our tests the cohesive energies of 22 transition metals missed by 0.4 eV per atom on average, and a compound carries its elements' errors in proportion.", "The states at the Fermi level are averaged over about 0.1 eV.", "The formation energy is relative to bcc Ra, fcc Ca, hcp Os and O₂ molecules.", "Our list of phases has no other structure of this formula, so none was compared.", "Nearly all the compounds of Ra from which the hull is built are copies of like elements' compounds, so a missing competing phase is likelier than usual.", "Radium has no stable isotope, so this crystal is radioactive.", "Without a U, r²SCAN can turn an insulating oxide or halide with moments into a metal.", "The magnetic orders were compared without spin–orbit coupling, which is strong on Os, and can change which is lowest.", "r²SCAN can give a metal moments that are too large, or that the real one lacks, and can choose the wrong order."], "caution": "Some of these results are doubtful; see the notes after them.", "structure": {"cell": {"a": 8.461}, "sites": [["Ra", "8c", 0.25, 0.25, 0.25], ["Ca", "4a", 0, 0, 0], ["Os", "4b", 0.5, 0.5, 0.5], ["O", "24e", 0.2721, 0, 0]], "relaxed_in": "r²SCAN", "before_relaxation": {"source": "a guess, made by putting other elements into another crystal's structure, with its cell estimated from like compounds, by learned potentials and a fit to DFT's volumes", "space_group": "Fm-3m", "cell": {"a": 8.461}, "sites": [["Ra", "8c", 0.25, 0.25, 0.25], ["Ca", "4a", 0, 0, 0], ["Os", "4b", 0.5, 0.5, 0.5], ["O", "24e", 0.2702, 0, 0]]}}, "values": {"formation_energy_eV_per_atom": -2.475, "energy_above_hull_meV_per_atom": 0, "cohesive_energy_eV_per_atom": 5.49, "band_gap_eV": 0.0, "states_at_fermi_level_per_eV_per_atom": 0.53, "unenhanced_sommerfeld_coefficient_mJ_per_K2_per_mol_of_atoms": 1.26, "density_g_per_cm3": 8.53, "volume_Å3_per_atom": 15.14, "magnetic_order": "antiferromagnetic", "kind_of_order_is_decided_in_this_method": true, "net_moment_μB_per_formula_unit": 0.0, "formation_energy_with_spin_orbit_eV_per_atom": -2.478, "band_gap_with_spin_orbit_eV": 0.0, "states_at_fermi_level_with_spin_orbit_per_eV_per_atom": 0.41, "dimensions_of_bonding": 3, "is_polar": false, "nearest_neighbours_Å": {"Os–O": 1.93, "Ca–O": 2.3, "Ra–O": 3.0}, "neighbours": {"Ra": "12 O at 3.00 Å [RaO₁₂ cuboctahedron]", "Ca": "6 O at 2.30 Å [CaO₆ octahedron]", "Os": "6 O at 1.93 Å [OsO₆ octahedron]", "O": "1 Os at 1.93 Å, 1 Ca at 2.30 Å and 4 Ra at 3.00 Å"}, "shortest_distances_of_other_pairs_Å": {"Ra–Ca": 3.66, "Ra–Os": 3.66}, "lowest_mixture_of_other_formulas": [{"formula": "Ra11Os4O24", "space_group": "I4_1/a", "share_of_atoms": 0.709, "formation_energy_eV_per_atom": -2.256, "structure_is_by_analogy": true}, {"formula": "Ca4Os2O9", "space_group": "P2_1/c", "share_of_atoms": 0.191, "formation_energy_eV_per_atom": -2.38, "structure_is_by_analogy": true}, {"formula": "CaO", "space_group": "Fm-3m", "share_of_atoms": 0.098, "formation_energy_eV_per_atom": -3.219, "structure_is_from": "the Materials Project"}, {"formula": "Os", "share_of_atoms": 0.002}], "energy_above_that_mixture_meV_per_atom": -105}, "notes_on_the_results": {"notes": ["Through its 12 O, Ra shares faces with 6 Ra, 4 Ca and 4 Os, and corners with 12 Ra. Through its 6 O, Ca shares faces with 8 Ra, and corners with 6 Os. Through its 6 O, Os shares faces with 8 Ra, and corners with 6 Ca.", "The relaxed crystal is itself among the listed phases, one built by analogy with a form of Ba₂CaOsO₆.", "The Os ions lie on a symmetry axis and, by a rough count from the net moment, may have their d level partly filled. Uniform strains that split it led to no clearly lower state, but no run started from a Jahn–Teller distortion that alternates from ion to ion. So r²SCAN could have missed a gap that needs such a distortion, or an order of the orbitals or charges.", "In its magnetic order, a distortion shifts atoms by up to 0.01 Å, which is averaged out in the structure that is given.", "With spin–orbit coupling any gap is at most 0.05 eV."]}, "run_times": {"relaxation_and_ground_state": ["The learned potential PET-MAD, first guess at the structure, which DFT may not use (10 atoms): 12 s on 4 vCPUs (AMD EPYC).", "r²SCAN single point, 14 runs: from 3 s (10 atoms, 5×5×5 k-mesh, light settings) to 41 s (20 atoms, 64 k-points, spin-polarised, light settings) on 4 vCPUs (AMD EPYC), summing to 4.0 min.", "r²SCAN single point, 3 runs (20 atoms, spin-polarised): from 13 s (49 k-points, light settings) to 40 s (432 k-points) on 16 vCPUs (Intel Xeon), summing to 77 s.", "r²SCAN relaxation, 2 runs (spin-polarised): 14 s (10 atoms, 7×7×7 k-mesh, 5 steps) and 2.5 min (20 atoms, 196 k-points, 7 steps) on 16 vCPUs.", "r²SCAN single point with band energies (20 atoms, 432 k-points, bands at 98 k-points, spin-polarised): 42 s on 16 vCPUs (AMD EPYC).", "r²SCAN single point with density of states (20 atoms, 64 k-points, 512-point k-mesh for the density of states, spin-polarised): 22 s on 16 vCPUs (Intel Xeon).", "r²SCAN+SOC single point with density of states (20 atoms, 64 k-points, 512-point k-mesh for the density of states): 14 min on 16 vCPUs (Intel Xeon).", "r²SCAN+SOC single point with band energies (20 atoms, 64 k-points, bands at 9 k-points): 3.5 min on 16 vCPUs (Intel Xeon).", "Together these used 6.3 vCPU-hours."]}}